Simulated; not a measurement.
{"formula": "Zr3Co3Ge3H2", "space_group": "P-62m", "property": "relaxed structure and formation energy", "method": {"name": "r²SCAN", "program": "dft", "known_error": "On magnetic metals in our tests, it missed measured formation enthalpies by 0.08 eV per atom and volumes by 2% on average. Its competing phases and elements may have used any of our builds. Put on one zero, their energies agreed within 0.13 meV per atom in nine of ten, but about one magnetic run in fifty ended in another state."}, "notes": ["A learned potential took the relaxation's first steps, and DFT finished it. No distortion of lower symmetry was looked for, except any that an order of spins or orbitals brings, so the crystal may be unstable against one.", "The hull is built from a list of measured and predicted phases of these elements, in the same method. Most of those were relaxed by a learned potential and then loosely by DFT, which in a few left the potential's cell as it was.", "In our tests the cohesive energies of 22 transition metals missed by 0.4 eV per atom on average, and a compound carries its elements' errors in proportion.", "The states at the Fermi level are averaged over about 0.1 eV.", "A label such as Co1 counts that element's sites, in the structure's order.", "Our list of phases has no other structure of this formula, so none was compared."], "caution": "Some of these results are doubtful; see the notes after them.", "structure": {"cell": {"a": 6.719, "c": 3.623}, "sites": [["Zr", "3f", 0.3895, 0, 0], ["Co", "1a", 0, 0, 0], ["Co", "2d", "1/3", "2/3", 0.5], ["Ge", "3g", 0.7359, 0, 0.5], ["H", "2c", "1/3", "2/3", 0]], "relaxed_in": "r²SCAN", "before_relaxation": {"source": "a calculated one, made by putting other elements into a structure from the Materials Project or the Crystallography Open Database and relaxing it with the learned potential PET-OMat", "space_group": "P-62m", "cell": {"a": 6.842, "c": 3.546}, "sites": [["Zr", "3f", 0.3903, 0, 0], ["Co", "1a", 0, 0, 0], ["Co", "2d", "1/3", "2/3", 0.5], ["Ge", "3g", 0.734, 0, 0.5], ["H", "2c", "1/3", "2/3", 0]]}}, "values": {"formation_energy_eV_per_atom": -0.573, "energy_above_hull_meV_per_atom": 14, "cohesive_energy_eV_per_atom": 4.9, "band_gap_eV": 0.0, "states_at_fermi_level_per_eV_per_atom": 0.43, "unenhanced_sommerfeld_coefficient_mJ_per_K2_per_mol_of_atoms": 1.02, "density_g_per_cm3": 7.86, "volume_Å3_per_atom": 12.88, "magnetic_order": "antiferromagnetic", "kind_of_order_is_decided_in_this_method": true, "net_moment_μB_per_formula_unit": 0.0, "dimensions_of_bonding": 3, "is_polar": false, "nearest_neighbours_Å": {"Co–H": 1.81, "Zr–H": 2.08, "Co–Ge": 2.5}, "neighbours": {"Zr": "2 H at 2.08 Å (138° apart), 5 Co (1 at 2.62 and 4 at 2.76 Å) and 6 Ge (4 at 2.94 and 2 at 2.95 Å)", "Co1": "6 Ge at 2.54 Å and 3 Zr at 2.62 Å", "Co2": "2 H at 1.81 Å (180° apart), 3 Ge at 2.50 Å and 6 Zr at 2.76 Å", "Ge": "4 Co (2 at 2.50 and 2 at 2.54 Å) and 6 Zr (4 at 2.94 and 2 at 2.95 Å)", "H": "2 Co at 1.81 Å (180° apart) and 3 Zr at 2.08 Å [HCo₂Zr₃ trigonal bipyramid]"}, "shortest_distances_of_other_pairs_Å": {"Ge–Ge": 3.07, "Zr–Zr": 3.6, "Co–Co": 3.62}, "lowest_mixture_of_other_formulas": [{"formula": "ZrCoGeH", "space_group": "P4/nmm", "share_of_atoms": 0.727, "formation_energy_eV_per_atom": -0.551, "structure_is_by_analogy": true}, {"formula": "ZrCoGe", "space_group": "Pnma", "share_of_atoms": 0.273, "formation_energy_eV_per_atom": -0.682, "structure_is_from": "the Materials Project"}], "energy_above_that_mixture_meV_per_atom": 14}, "notes_on_the_results": {"notes": ["The formation energy is relative to ω-Zr (lower in r²SCAN than its usual form), ferromagnetic fcc Co (lower in r²SCAN than its usual form), diamond Ge and H₂ molecules.", "DFT often gives a metal weak moments that the real one lacks, so this one's may not be real."]}, "run_times": {"relaxation_and_ground_state": ["r²SCAN single point, 8 runs (11 atoms): from 10 s (270 k-points, light settings) to 39 s (270 k-points, spin-polarised, light settings) on 4 vCPUs (Intel Xeon), summing to 3.3 min.", "r²SCAN single point, 5 runs (22 atoms, spin-polarised): from 30 s (135 k-points, light settings) to 66 s (448 k-points) on 16 vCPUs (Intel Xeon), summing to 3.9 min.", "r²SCAN relaxation, 3 runs: from 14 s (11 atoms, 396 k-points, 6 steps) to 25 s (22 atoms, 180 k-points, spin-polarised, 5 steps) on 16 vCPUs, summing to 54 s.", "r²SCAN single point with band energies (22 atoms, 448 k-points, bands at 88 k-points, spin-polarised): 2.0 min on 16 vCPUs (Intel Xeon).", "Together these used 2.0 vCPU-hours."]}}